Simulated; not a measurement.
{"formula": "SrScO(AsO4)", "space_group": "C2/c", "property": "spin–orbit splittings at the band edges", "method": {"name": "r²SCAN with spin–orbit coupling", "program": "dft", "known_error": "In our tests on 11 semiconductors with no atom heavier than tellurium, r²SCAN's split-off energies were typically 5% under the measured ones (in Carrier and Wei, arXiv:cond-mat/0403409), while its gaps are usually too narrow, and its spin splittings have had only one test against measurement (Sakano et al., arXiv:1205.3005)."}, "notes": ["The bands, and so the gap, were made self-consistent with spin–orbit coupling, with no atom moved.", "The crystal has an inversion, which with time reversal keeps every level twofold, so no band's spins are split.", "The remaining notes are on the crystal's structure and ground state.", "The gap in r²SCAN is typically 20 to 30% too narrow, by our tests."], "values": {"r²SCAN_gap_without_the_coupling_eV": 3.57, "r²SCAN_gap_with_the_coupling_eV": 3.57, "valence_top_at": "Γ", "conduction_bottom_at": "Γ", "valence_spin_splitting_meV": 0, "valence_spin_splitting_coefficient_α_eV_Å": 0, "conduction_spin_splitting_meV": 0, "conduction_spin_splitting_coefficient_α_eV_Å": 0}, "structure": {"cell": {"a": 6.966, "b": 9.352, "c": 7.308, "beta": 112.55}, "sites": [["Sr", "4e", 0, 0.3272, 0.25], ["Sc", "4a", 0, 0, 0], ["As", "4e", 0, 0.6804, 0.25], ["O", "4e", 0, 0.0761, 0.25], ["O", "8f", 0.1046, 0.2159, 0.6214], ["O", "8f", 0.1743, 0.4285, 0.9176]], "relaxed_in": "r²SCAN", "starting_structure": "a calculated one from the Alexandria database"}, "ground_state": {"method": "r²SCAN", "program": "dft", "energy_above_hull_meV_per_atom": 30, "magnetic_order": "none"}, "notes_on_the_results": {"notes": ["Without the coupling, neither edge is a threefold level that lies clear of the other bands, so no split-off energy is given."]}, "run_times": {"this_property": ["r²SCAN+SOC single point with band energies (16 atoms, 45 k-points, with a search for the band edges over many further k-points): 18 s on 16 vCPUs (AMD EPYC)."]}}